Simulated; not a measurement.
{"formula": "AgCrSe2", "space_group": "R-3m", "property": "electric field gradients and quadrupole couplings", "method": {"name": "r²SCAN", "program": "dft", "known_error": "In our tests on 74 crystals, none a known magnet or with a U, 83 quadrupole couplings lay typically 10% from the measured ones, but small ones can be far off, and in four salts with nearly degenerate d orbitals Fe's Mössbauer splittings were mostly 1.6 to 3 times too large."}, "notes": ["The gradients are for atoms at rest. Vzz is the tensor's principal value of largest size. A coupling is the size of eQVzz/h, for the isotope's tabulated quadrupole moment Q (Stone, IAEA, INDC(NDS)-0833, 2021).", "The gradients are those of the magnetic state, whose order, uneven filling of the orbitals or slight distortion can give a site a gradient or an asymmetry that the structure's symmetry forbids. Where it makes a site's atoms differ, the largest is given. An NQR line leaves out the hyperfine field of that order, which would split it.", "The remaining notes are on the crystal's structure and ground state.", "The crystal lies 11 meV per atom above another structure of this formula, a measured one (COD 9012117) in space group R3m.", "r²SCAN can choose the wrong magnetic order, or give one to a crystal that really has none."], "caution": "The crystal's structure or ground state is in some doubt; see the notes after the results.", "values": {"sites": {"Ag": {"Vzz_1e21_V_per_m2": -19.2, "asymmetry": 0.0}, "Cr": {"Vzz_1e21_V_per_m2": 1.22, "asymmetry": 0.0, "Vzz_axis": "along c", "isotope": "53Cr", "quadrupole_coupling_size_MHz": 4.43, "highest_NQR_line_MHz": 2.22}, "Se": {"Vzz_1e21_V_per_m2": 8.8, "asymmetry": 0.0}}}, "structure": {"cell": {"a": 3.714, "c": 22.907}, "sites": [["Ag", "3a", 0, 0, 0], ["Cr", "3b", 0, 0, 0.5], ["Se", "6c", 0, 0, 0.1081]], "relaxed_in": "r²SCAN", "starting_structure": "a calculated one from the Alexandria database"}, "ground_state": {"method": "r²SCAN", "program": "dft", "energy_above_hull_meV_per_atom": 11, "magnetic_order": "antiferromagnetic"}, "notes_on_the_results": {"notes": ["By Löwdin's projections, Cr's d orbitals hold 4.72 electrons, and dxy + dx²−y² − (dxz + dyz)/2 − dz² is +0.04, with z along the axis of Vzz. These counts move charge from anions to cations, so they compare only between sites with like neighbours, and to about 0.03 electron. A positive imbalance makes Vzz more positive, but uneven p orbitals, which aren't counted, often outweigh it.", "The remaining notes are on the crystal's structure and ground state.", "Without a U, the gap in r²SCAN of a compound with moments on an open d shell can be several times too narrow."]}, "run_times": {"this_property": ["r²SCAN single point with electric field gradients (8 atoms, 200 k-points, spin-polarised): 16 s on 4 vCPUs (AMD EPYC).", "r²SCAN single point (8 atoms, 200 k-points, spin-polarised): 21 s on 4 vCPUs (AMD EPYC).", "Together these used 2.5 vCPU-minutes."]}}